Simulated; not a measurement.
{"formula": "C26H24Cl6N2O2Pt", "space_group": "P-1", "property": "spin–orbit splittings at the band edges", "method": {"name": "r²SCAN with spin–orbit coupling", "program": "dft", "known_error": "In our tests on 11 semiconductors with no atom heavier than tellurium, r²SCAN's split-off energies were typically 5% under the measured ones (in Carrier and Wei, arXiv:cond-mat/0403409), while its gaps are usually too narrow, and its spin splittings have had only one test against measurement (Sakano et al., arXiv:1205.3005)."}, "notes": ["The bands, and so the gap, were made self-consistent with spin–orbit coupling, with no atom moved.", "The crystal has an inversion, which with time reversal keeps every level twofold, so no band's spins are split.", "Coordinates of k are in the reciprocal axes of the conventional cell.", "The remaining notes are on the crystal's structure and ground state.", "In a crystal of molecules, the gap in r²SCAN+rVV10 was typically 35 to 45% narrower than by G₀W₀ in our tests."], "structure": {"cell": {"a": 7.064, "b": 9.326, "c": 10.74, "alpha": 77.29, "beta": 73.89, "gamma": 79.16}, "sites": [["N", "2i", 0.3544, 0.5149, 0.2707], ["H", "2i", 0.1087, 0.2699, 0.6836], ["H", "2i", 0.1282, 0.4781, 0.7838], ["H", "2i", 0.1414, 0.1697, 0.4829], ["H", "2i", 0.1848, 0.7326, 0.7631], ["H", "2i", 0.2487, 0.1937, 0.2371], ["H", "2i", 0.2859, 0.9655, 0.6273], ["H", "2i", 0.3919, 0.4228, 0.1062], ["H", "2i", 0.3349, 0.2608, 0.9409], ["H", "2i", 0.4153, 0.6055, 0.2071], ["H", "2i", 0.4132, 0.9853, 0.3824], ["H", "2i", 0.4273, 0.7781, 0.2778], ["H", "2i", 0.4606, 0.7967, 0.0281], ["Pt", "1a", 0, 0, 0], ["C", "2i", 0.1634, 0.3703, 0.6228], ["C", "2i", 0.1745, 0.4854, 0.6777], ["C", "2i", 0.2048, 0.2667, 0.4218], ["C", "2i", 0.2218, 0.3802, 0.4831], ["C", "2i", 0.2379, 0.7412, 0.6571], ["C", "2i", 0.2415, 0.6193, 0.599], ["C", "2i", 0.2635, 0.2792, 0.2864], ["C", "2i", 0.2968, 0.5095, 0.4031], ["C", "2i", 0.2954, 0.8722, 0.5801], ["C", "2i", 0.3069, 0.6325, 0.4595], ["C", "2i", 0.3406, 0.4061, 0.2125], ["C", "2i", 0.3646, 0.8835, 0.4433], ["C", "2i", 0.3723, 0.7653, 0.3836], ["O", "2i", 0.4607, 0.2924, 0.9364], ["Cl", "2i", 0.0093, 0.7443, 0.0186], ["Cl", "2i", 0.1076, 0.9578, 0.1931], ["Cl", "2i", 0.3314, 0.9826, 0.8797]], "relaxed_in": "r²SCAN+rVV10", "starting_structure": "a measured one from the Crystallography Open Database"}, "values": {"r²SCAN_gap_without_the_coupling_eV": 2.14, "r²SCAN_gap_with_the_coupling_eV": 2.17, "valence_top_at": "near k = (0.46, 0.12, −0.15)", "conduction_bottom_at": "Γ", "valence_spin_splitting_meV": 0, "valence_spin_splitting_coefficient_α_eV_Å": 0, "conduction_spin_splitting_meV": 0, "conduction_spin_splitting_coefficient_α_eV_Å": 0}, "ground_state": {"method": "r²SCAN+rVV10", "program": "dft", "energy_above_hull_meV_per_atom": 146, "magnetic_order": "none"}, "notes_on_the_results": {"notes": ["Without the coupling, neither edge is a threefold level that lies clear of the other bands, so no split-off energy is given."]}, "run_times": {"this_property": ["r²SCAN single point, 2 runs (61 atoms): 10 s (18 k-points) and 18 s (60 k-points) on 16 vCPUs (Intel Xeon).", "r²SCAN single point with band energies, 2 runs (61 atoms, 18 k-points): 19 s (bands at 37 k-points) and 47 s (bands at 81 k-points) on 16 vCPUs (Intel Xeon).", "r²SCAN+SOC single point with band energies (61 atoms, 18 k-points, with a search for the band edges over many further k-points): 26 s on 16 vCPUs (Intel Xeon).", "Together these used 32 vCPU-minutes."]}}